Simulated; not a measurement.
{"formula": "NaLi2Ru6O12", "space_group": "P-6", "property": "surface energy and work function", "of": {"face": "(1 0 -1 0)", "terminations": ["half a plane of O, with O at 0.35 Å and O at 0.61 Å beneath it as cut", "half a plane of O, with O at 1.04 Å and Li at 1.27 Å beneath it as cut"]}, "method": {"name": "r²SCAN on a slab", "program": "dft"}, "notes": ["The cut leaves half of one plane on each side, and a face that ends in a whole plane can have very different values.", "The cut breaks 9.7 Ru–O (2.01 to 2.02 Å), 7.7 Li–O (2.14 Å) and 7.7 Na–O (2.52 to 2.69 Å) bonds per nm², for the two new faces together.", "The slab's two sides differ, so its energy and stress are their means, and any pair of numbers is in the order of the terminations.", "The slab is bare and stoichiometric. A learned potential (PET-OMat) chose its cut and starting positions, from which r²SCAN relaxed it, with its middle held.", "The remaining notes are on the crystal's structure and ground state.", "Without a U, r²SCAN can turn an insulating oxide or halide with moments into a metal.", "r²SCAN can give a metal moments that are too large, or that the real one lacks, and can choose the wrong order."], "caution": "Some of these results are doubtful; see the notes after them.", "values": {"mean_surface_energy_J_per_m2": null, "work_function_eV": null}, "structure": {"cell": {"a": 9.425, "c": 2.743}, "sites": [["Na", "1a", 0, 0, 0], ["Li", "1c", "1/3", "2/3", 0], ["Li", "1f", "2/3", "1/3", 0.5], ["Ru", "3j", 0.0151, 0.3535, 0], ["Ru", "3k", 0.3608, 0.346, 0.5], ["O", "3j", 0.1112, 0.8061, 0], ["O", "3j", 0.5463, 0.4122, 0], ["O", "3k", 0.1323, 0.5382, 0.5], ["O", "3k", 0.2804, 0.103, 0.5]], "relaxed_in": "r²SCAN", "starting_structure": "a calculated one from the Materials Project", "slab": {"atoms": 84, "thickness_A": 16.3, "surface_cell": {"a": 5.49, "b": 9.43, "gamma": 90.0}}}, "ground_state": {"method": "r²SCAN", "program": "dft", "energy_above_hull_meV_per_atom": 46, "magnetic_order": "ferrimagnetic"}, "notes_on_the_results": {"notes": ["The slab, or the cell that it's set against, may not have kept the crystal's state of spins and orbitals. So its figures are unreliable, and none is given as a value.", "The remaining notes are on the crystal's structure and ground state.", "The crystal's relaxation moved far from the starting structure.", "The crystal's relaxation began in space group P-3 with 21 atoms in the primitive cell, and didn't keep that symmetry.", "Another structure of this formula, one from the Materials Project in space group P-1, lies 33 meV per atom below the crystal.", "The ground state leaves out spin–orbit coupling, which is strong on Ru, and can change or remove the moments, and with them the order and any gap."], "on_the_method": {"known_error": "None applies, since it gives no value."}}, "run_times": {"this_property": ["The learned potential PET-OMat, first guess at the structure, which DFT may not use (21 atoms): 16 s on 4 vCPUs (AMD EPYC).", "The learned potential PET-OMat, screening and relaxations of candidate slabs, 5 runs: from 91 s (at most 96 atoms, 1 face) to 5.7 min (at most 96 atoms, 6 faces) on 16 vCPUs, summing to 15 min.", "r²SCAN relaxation in a fixed cell, 6 runs (spin-polarised, cell with vacuum): from 7.7 min (63 atoms, 42 k-points, 6 steps) to 37 min (84 atoms, 28 k-points, 19 steps) on 16 vCPUs, summing to 86 min.", "r²SCAN single point, 10 runs (spin-polarised): from 3.7 min (21 atoms, 960 k-points) to 18 min (84 atoms, 60 k-points, cell with vacuum) on 16 vCPUs (AMD EPYC), summing to 79 min.", "Together these used 48 vCPU-hours.", "These runs were for 6 cuts of its faces together."]}}